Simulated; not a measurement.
{"formula": "YPuI6", "space_group": "C2", "property": "magnetic ordering temperature, exchange couplings and magnons", "method": {"name": "r²SCAN+rVV10 fit to collinear orders' energies, with a classical Monte Carlo", "program": "The DFT code and UppASD 6.0.2", "known_error": "Our tests had too few crystals with such spins to give its error."}, "notes": ["These values belong to the calculated collinear order, which may well not be the real one, and another order would have others.", "The couplings are from the energies of collinear orders, with the relaxed crystal held. 14 runs were made, in cells of up to 32 atoms. The k-meshes have 9 to 20 points.", "The Curie–Weiss temperature is much rougher than an ordering temperature, and can have the wrong sign where couplings compete.", "With the same couplings, quantum spins S would have mean-field and Curie–Weiss temperatures (S + 1)/S times as large as these classical ones.", "The remaining notes are on the crystal's structure and ground state.", "A partly filled 5f shell has several states in r²SCAN, and a calculation can end in one that is up to 0.1 eV per atom above the lowest, with another gap and another ranking of the magnetic orders.", "r²SCAN puts the filled 5f levels of plutonium too high and the empty ones too low, so the real gap may be much wider than r²SCAN's, as it was by 1.5 to 2 eV in our tests of three dioxides.", "With spin–orbit coupling a gap in r²SCAN+rVV10 is usually too narrow, so it needn't be nearer the real one than the gap without.", "r²SCAN+rVV10 can choose the wrong magnetic order, or give one to a crystal that really has none."], "caution": "Some of these results are doubtful; see the notes after them.", "structure": {"cell": {"a": 7.626, "b": 13.133, "c": 7.428, "beta": 110.02}, "sites": [["Y", "2a", 0, 0, 0], ["Pu", "2a", 0, 0.3328, 0], ["I", "4c", 0.2428, 0.1635, 0.2543], ["I", "4c", 0.2418, 0.9986, 0.7508], ["I", "4c", 0.2479, 0.8388, 0.2516]], "relaxed_in": "r²SCAN+rVV10", "starting_structure": "a calculated one from the Open Quantum Materials Database"}, "values": {"curie_temperature_K": null}, "ground_state": {"method": "r²SCAN+rVV10", "program": "dft", "energy_above_hull_meV_per_atom": 8, "magnetic_order": "ferromagnetic", "kind_of_order_is_decided_in_this_method": false}, "notes_on_the_results": {"notes": ["The fit is too poor for any of the figures below to be given as a value. Such a misfit comes from couplings of more than two spins, from orbitals that are filled differently in different orders, or from longer couplings than could be fitted.", "They are fitted to E = −Σ J e·e over pairs of unit vectors, so a positive J favours parallel spins. There are 4 couplings, out to 8.6 Å, which take in those of longer bonds. Of the couplings, 3 are too small to tell from none, and taken as none. The fit misses the energies by 1.1 meV per spin, where those energies span 3.8 meV per spin. The spins are Pu 5.0 μB, by the orders' net moments. Spin–orbit coupling is left out, and the functional describes the f moments of Pu badly, so what follows may be far from the truth.", "The chief couplings in meV, each with the first atom's number of such neighbours: Pu–Pu +0.64 (2 at 7.43 Å).", "All of one atom's couplings add up to: Pu +1.28 meV.", "In the model this order is stable against every small turn, so no spiral, canting or other order lies lower.", "In a classical Monte Carlo (UppASD) it orders at 0.15 K, against 5.0 K in mean field. Its couplings of over a twentieth of the strongest join the spins only into chains. The Monte Carlo's figure then rests on what little holds the order together, and on the shape of the sample that was simulated, so it isn't given as a value. Whether and where the real crystal orders would also depend on quantum fluctuations and on the anisotropy, which is left out. The Curie–Weiss temperature is +5.0 K for these classical spins.", "Magnons, by UppASD's linear spin-wave theory without anisotropy: their band is 1.0 meV wide, and some spins twist almost freely, at least in one direction, so no stiffness is given for the long waves.", "The remaining notes are on the crystal's structure and ground state.", "The ground state's moments on plutonium are the spins alone, without the orbital moments that spin–orbit coupling brings. The real moments on plutonium, and their order, may be quite different, or they may vanish.", "The magnetic order is undecided, since the lowest states are too close to rank with confidence."]}, "run_times": {"this_property": ["r²SCAN+rVV10 single point, 14 runs (spin-polarised): from 2.7 min (16 atoms, 18 k-points) to 34 min (32 atoms, 9 k-points) on 16 vCPUs, summing to 1.9 h.", "UppASD, classical Heisenberg Monte Carlo temperature scan with the model's ground state and spin waves (1 spin and 1 coupling per cell, supercells of some thousands of spins): 25 s on 16 vCPUs (AMD EPYC).", "Together these used 31 vCPU-hours."]}}